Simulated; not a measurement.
{"formula": "Pr5Ni6In11", "space_group": "Cmmm", "property": "surface energy and work function", "of": {"face": "(1 1 0)", "termination": "half a plane of In, with Pr at 0.36 Å and Ni at 0.95 Å beneath it as cut"}, "method": {"name": "r²SCAN on a slab", "program": "our DFT code", "known_error": "In our r²SCAN tests, work functions were 0.2 eV too low on average and up to 0.7 (37 faces of 16 crystals), and five elements' mean surface energies within 21% of measurement; compounds' are untested."}, "notes": ["The slab has no spin, so any moment that Ni would take up at the face is left out.", "The surface stress is rough: in our test on one face of a metal, it went from 0.8 to 1.9 N/m with the mesh and the thickness.", "The cut leaves half of one plane on each side, and a face that ends in a whole plane can have very different values.", "The cut breaks 26.2 Pr–In (3.23 to 3.54 Å), 8.7 Ni–In (2.58 to 2.71 Å), 6.6 In–In (3.23 to 3.27 Å) and 2.2 Ni–Ni (2.68 Å) bonds per nm², for the two new faces together.", "The slab is bare and stoichiometric. A learned potential (PET-OMat) chose its cut and starting positions, from which r²SCAN relaxed it. A reconstruction may have been missed, and no other thickness was tried.", "The remaining notes are on the crystal's structure and ground state.", "Pr is calculated as trivalent, with its 4f electrons held in the core, so their moment and levels are left out. Its PAW file is pslibrary's, regenerated with an added f projector that was set by agreement with VASP."], "values": {"surface_energy_J_per_m2": 1.21, "work_function_eV": 3.39, "tensile_surface_stress_averaged_over_directions_N_per_m": 1.4, "outer_atoms_move_out_from_slab_middle_A": {"In": 0.02}}, "structure": {"cell": {"a": 14.638, "b": 14.64, "c": 4.417}, "sites": [["Pr", "2a", 0, 0, 0], ["Pr", "8q", 0.1378, 0.3273, 0.5], ["Ni", "4i", 0, 0.4084, 0], ["Ni", "8q", 0.083, 0.1384, 0.5], ["In", "2c", 0.5, 0, 0.5], ["In", "4g", 0.339, 0, 0], ["In", "4h", 0.1931, 0, 0.5], ["In", "4i", 0, 0.2259, 0], ["In", "8p", 0.1906, 0.1555, 0]], "relaxed_in": "r²SCAN", "starting_structure": "a calculated one from the Materials Project", "slab": {"atoms": 44, "thickness_A": 10.4, "surface_cell": {"a": 8.83, "b": 10.35, "gamma": 90.0}}}, "ground_state": {"method": "r²SCAN", "program": "our DFT code", "energy_above_hull_meV_per_atom": 0, "magnetic_order_without_4f_moments": "none"}, "notes_on_the_results": {"notes": ["Another cut of this face gives 1.2 J/m², as the mean of its two sides."]}, "run_times": {"this_property": ["The learned potential PET-OMat, first guess at the structure, which DFT may not use (22 atoms): 9 s on 4 vCPUs (AMD EPYC).", "The learned potential PET-OMat, screening and relaxations of candidate slabs, 3 runs (at most 112 atoms): from 46 s (1 face) to 2.4 min (13 faces) on 16 vCPUs, summing to 4.5 min.", "Our DFT code, r²SCAN relaxation in a fixed cell, 6 runs (cell with vacuum): from 53 s to 3.4 min (both of those: 44 atoms, 27 k-points, 6 steps) on 16 vCPUs (Intel Xeon), summing to 9.4 min.", "Our DFT code, r²SCAN single point, 10 runs: from 47 s (22 atoms, 78 k-points, cell with vacuum) to 3.1 min (44 atoms, 52 k-points, cell with vacuum) on 16 vCPUs (Intel Xeon), summing to 18 min.", "Together these used 8.4 vCPU-hours.", "These runs were for 6 cuts of its faces together."]}}